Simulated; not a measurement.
{"material": "amorphous SiO₂/largely crystalline HfO₂ with an oxide layer of 75% Ba and 25% Rb", "family": "dipole layers between amorphous silica and largely crystalline hafnia", "design": {"dopant": "Ba", "codopant": "Rb", "share": 25}, "added_cations_1e14_per_cm2": {"Ba": 5.44, "Rb": 1.81}, "method": "Learned potentials made this structure. NEP89 quenched the two films, and PET-MAD relaxed them, and then, with every mass set to 25 u, melted the middle of the stack at 5000 K, held it at 3200 K for 4.5 ps, cooled it to 1400 K in 9 ps and then to 100 K, and relaxed it. r²SCAN at 500 eV (PAW, Γ point, dipole correction) then relaxed it for up to 12 steps, towards 0.12 eV/Å. Atoms tagged 0 stayed where the potentials put them, and those tagged 2 moved as one body. The undoped stacks' and crystalline oxides' values were calculated beforehand in the DFT code, with the same PAW files. A threshold shift is the vacuum step of a blank, which is the same stack with a layer of HfO₂, less this stack's.", "check_against_measurements": "This method missed its check: for six elements, differences between mean shifts were 0.32 V off, where 0.25 was allowed and predicting no change gives 0.44. That supports a large change's direction, and not its size. The other quantities are unchecked. No measured shift was compared for Ba. No measured shift was compared for Rb.", "limits": "There is no silicon channel, gate metal or fixed charge, and the layer was put at the interface by hand. The potentials have no explicit long-range electrostatics. PET-MAD's energies favour large dipoles more than r²SCAN's do, so it probably exaggerates differences between layers. The slab's free faces can set its gap. The melt's height is fixed by an assumed volume for each oxide, which the added thickness mostly repeats.", "note": "This is one small glass. Its step scatters from glass to glass by 0.6 to 1.2 V, depending on the layer, so only the mean of many is a prediction. A state's shares are as the DFT code divides it among the atoms, and another division would give other shares.", "zero_of_the_shifts": "The blank only adds HfO₂ to HfO₂, which should shift nothing, yet its vacuum step lies 0.26 ± 0.05 V from that of the stack with no layer, for an unknown cause. So the zero of these shifts is unsure by about that much, and those from the blank were mostly more negative than the measured ones.", "threshold_shift_of_all_cells_V": {"mean": -1.419, "standard_error": 0.091, "cells": 123, "mean_from_the_stack_with_no_layer": -1.155}, "r2SCAN": {"vacuum_step_hafnia_less_silica_eV": 0.562, "slab_gap_eV": 2.858, "highest_filled_state_shares": {"O": 0.83, "Si": 0.0, "Hf": 0.0, "Ba": 0.16, "Rb": 0.0}, "lowest_empty_state_shares": {"O": 0.6, "Si": 0.15, "Hf": 0.01, "Ba": 0.13, "Rb": 0.11}, "threshold_shift_V": -2.155, "largest_force_left_eV_per_angstrom": 0.105, "dopants": {"Ba": {"effective_coordination_number": 4.52, "oxygen_bond_angstrom": 2.628, "share_of_its_oxygens_on_Si": 0.54, "share_of_its_oxygens_on_Hf": 0.42}, "Rb": {"effective_coordination_number": 4.43, "oxygen_bond_angstrom": 2.893, "share_of_its_oxygens_on_Si": 0.36, "share_of_its_oxygens_on_Hf": 0.64}}, "Si_O_Si_bridges": 45, "oxygens_on_one_Si": 6, "O_O_bonds": 0}, "structure_from_the_learned_potentials": {"cell_angstrom": [10.5, 10.5, 30.0], "elements": "O O O Si O O Si O O Si Si Si O O Si Si O Si O Si O Si Si Si O O Si O Si O O O Si Si O O Si O O Si O O Si O O O O O O O O O O Si O Si Si O O Si O O O O O O O O Si O O O O O O O Hf Hf Hf Hf Hf Hf O Hf O Hf O O O O Hf O Hf O O O Hf O O Hf O O O O O O Hf Hf O O O O Hf Hf O O O O O O O O O O Hf O O O O O Hf Hf Hf Hf O Hf O Hf O O O O O Hf Ba Ba Ba O Rb Ba O O Ba Rb O O O Ba O", "tags": "100100001000001110111101111100100010100001000010111100110001100001110101211222212111111212221122221122111111212121212111212221212211222212121221111111111111111", "positions_angstrom": [[0.823, 0.317, 12.778], [1.394, 6.51, 7.628], [8.62, 4.161, 5.371], [0.607, 6.744, 11.281], [8.257, 10.079, 8.91], [5.277, 7.773, 5.843], [3.845, 8.242, 6.41], [9.301, 0.424, 6.809], [4.909, 8.442, 10.222], [4.896, 7.31, 9.121], [1.675, 0.043, 8.996], [8.517, 4.153, 8.499], [9.757, 8.275, 7.542], [2.667, 0.768, 7.959], [8.2, 10.239, 10.549], [7.014, 2.588, 11.308], [5.799, 2.485, 12.388], [6.628, 7.547, 6.696], [4.236, 5.941, 9.729], [3.548, 0.858, 11.227], [4.23, 1.771, 10.109], [6.528, 6.887, 13.569], [4.367, 3.67, 6.414], [5.478, 9.009, 11.59], [9.568, 9.736, 11.196], [7.513, 6.292, 12.274], [8.44, 5.245, 11.482], [0.691, 8.042, 12.223], [2.022, 5.938, 6.246], [6.277, 7.185, 8.263], [6.986, 9.473, 11.28], [3.202, 4.806, 6.279], [3.911, 0.792, 6.949], [8.727, 9.536, 7.46], [6.454, 2.845, 9.796], [3.847, 7.892, 8.014], [10.432, 9.488, 12.626], [3.892, 2.138, 5.991], [4.679, 3.568, 8.003], [0.535, 7.675, 8.349], [0.061, 2.708, 6.54], [10.036, 5.563, 11.795], [7.195, 4.681, 6.041], [7.486, 8.92, 6.629], [1.434, 8.998, 8.592], [0.747, 5.16, 5.529], [4.514, 10.274, 11.935], [3.81, 9.864, 6.168], [0.099, 7.096, 9.789], [7.98, 1.275, 11.136], [5.454, 7.929, 12.756], [4.01, 3.37, 14.313], [7.202, 4.192, 7.579], [10.064, 4.243, 6.19], [8.09, 3.681, 11.914], [3.124, 5.046, 10.588], [5.148, 2.332, 8.931], [7.341, 6.294, 5.98], [0.371, 0.977, 8.795], [4.285, 3.126, 12.789], [3.153, 1.955, 12.349], [2.702, 7.331, 5.656], [9.688, 4.899, 7.642], [8.979, 2.593, 8.615], [5.714, 4.137, 5.563], [2.167, 3.943, 10.004], [4.037, 4.433, 11.834], [8.335, 5.037, 9.853], [9.943, 1.676, 7.664], [2.133, 6.166, 11.365], [5.21, 1.019, 7.945], [2.234, 0.213, 10.502], [10.006, 0.827, 24.629], [1.357, 9.473, 18.923], [10.009, 0.15, 17.024], [1.257, 3.22, 22.613], [3.01, 4.638, 23.094], [1.257, 1.975, 24.201], [8.263, 7.22, 24.204], [10.201, 5.639, 18.988], [6.509, 4.639, 23.094], [8.284, 3.228, 20.54], [4.715, 1.602, 19.002], [8.211, 8.348, 20.429], [6.549, 0.702, 17.102], [3.016, 0.391, 19.076], [7.794, 7.158, 18.72], [8.268, 8.469, 22.622], [4.735, 6.845, 18.886], [1.259, 5.748, 22.814], [10.01, 9.884, 23.107], [1.261, 8.469, 22.621], [1.218, 2.918, 20.399], [9.917, 7.154, 20.378], [10.013, 8.516, 24.584], [3.008, 8.518, 24.577], [8.258, 1.973, 24.199], [3.007, 3.27, 24.569], [6.474, 9.624, 20.951], [6.489, 5.771, 19.382], [10.008, 3.269, 24.574], [4.758, 0.499, 22.81], [10.076, 9.614, 20.926], [8.267, 9.848, 19.033], [6.478, 7.084, 20.871], [3.055, 7.07, 20.855], [4.751, 8.276, 20.54], [3.054, 5.659, 19.424], [4.76, 5.752, 22.806], [1.368, 4.304, 18.952], [6.506, 3.269, 24.565], [3.054, 4.377, 20.97], [3.007, 9.886, 23.103], [6.418, 0.344, 19.018], [3.013, 6.075, 24.622], [6.458, 4.404, 20.981], [8.261, 0.496, 22.815], [10.076, 4.347, 20.95], [2.971, 8.205, 15.32], [2.978, 1.895, 20.691], [3.008, 0.829, 24.625], [8.193, 4.492, 18.985], [1.256, 0.497, 22.816], [4.756, 3.226, 22.611], [6.508, 9.887, 23.103], [9.726, 1.946, 20.012], [6.51, 6.076, 24.622], [4.809, 9.536, 18.955], [8.264, 3.22, 22.613], [8.261, 5.749, 22.81], [10.222, 0.203, 18.937], [4.756, 2.972, 20.472], [4.757, 1.975, 24.195], [4.762, 7.222, 24.201], [10.009, 6.074, 24.627], [10.01, 4.635, 23.099], [1.327, 1.554, 18.852], [1.26, 7.221, 24.205], [3.289, 0.446, 17.096], [6.511, 8.518, 24.574], [3.033, 9.607, 20.921], [4.76, 8.474, 22.618], [6.506, 0.829, 24.623], [1.264, 8.218, 20.488], [0.511, 2.445, 11.327], [4.742, 2.51, 16.618], [3.164, 6.205, 14.025], [7.226, 7.818, 14.664], [7.46, 0.183, 14.299], [9.104, 8.052, 16.35], [4.757, 4.333, 18.923], [1.457, 6.807, 18.94], [4.945, 8.582, 16.528], [9.481, 3.008, 16.821], [6.756, 1.941, 20.276], [5.611, 5.768, 14.197], [9.962, 5.798, 17.119], [1.583, 10.251, 15.353], [9.696, 9.214, 14.005]]}, "structure_after_r2SCAN": {"cell_angstrom": [10.5, 10.5, 30.0], "elements": "O O O Si O O Si O O Si Si Si O O Si Si O Si O Si O Si Si Si O O Si O Si O O O Si Si O O Si O O Si O O Si O O O O O O O O O O Si O Si Si O O Si O O O O O O O O Si O O O O O O O Hf Hf Hf Hf Hf Hf O Hf O Hf O O O O Hf O Hf O O O Hf O O Hf O O O O O O Hf Hf O O O O Hf Hf O O O O O O O O O O Hf O O O O O Hf Hf Hf Hf O Hf O Hf O O O O O Hf Ba Ba Ba O Rb Ba O O Ba Rb O O O Ba O", "tags": "100100001000001110111101111100100010100001000010111100110001100001110101211222212111111212221122221122111111212121212111212221212211222212121221111111111111111", "positions_angstrom": [[0.897, 0.398, 12.624], [1.394, 6.51, 7.628], [8.62, 4.161, 5.371], [0.645, 6.748, 11.257], [8.257, 10.079, 8.91], [5.277, 7.773, 5.843], [3.845, 8.242, 6.41], [9.301, 0.424, 6.809], [4.903, 8.436, 10.225], [4.896, 7.31, 9.121], [1.675, 0.043, 8.996], [8.517, 4.153, 8.499], [9.757, 8.275, 7.542], [2.667, 0.768, 7.959], [8.213, 10.219, 10.546], [7.032, 2.58, 11.296], [5.831, 2.504, 12.393], [6.628, 7.547, 6.696], [4.26, 5.935, 9.713], [3.579, 0.832, 11.23], [4.259, 1.754, 10.117], [6.622, 6.875, 13.566], [4.367, 3.67, 6.414], [5.508, 8.971, 11.598], [9.614, 9.747, 11.131], [7.517, 6.244, 12.235], [8.475, 5.229, 11.468], [0.798, 8.095, 12.107], [2.022, 5.938, 6.246], [6.277, 7.185, 8.263], [7.018, 9.415, 11.255], [3.202, 4.806, 6.279], [3.911, 0.792, 6.949], [8.727, 9.536, 7.46], [6.461, 2.851, 9.786], [3.847, 7.892, 8.014], [10.548, 9.541, 12.524], [3.892, 2.138, 5.991], [4.679, 3.568, 8.003], [0.535, 7.675, 8.349], [0.061, 2.708, 6.54], [10.062, 5.583, 11.791], [7.195, 4.681, 6.041], [7.486, 8.92, 6.629], [1.434, 8.998, 8.592], [0.747, 5.16, 5.529], [4.555, 10.254, 11.939], [3.81, 9.864, 6.168], [0.099, 7.064, 9.768], [7.961, 1.248, 11.122], [5.504, 7.88, 12.749], [4.01, 3.396, 14.292], [7.202, 4.192, 7.579], [10.064, 4.243, 6.19], [8.152, 3.65, 11.875], [3.155, 5.033, 10.567], [5.148, 2.332, 8.931], [7.341, 6.294, 5.98], [0.371, 0.977, 8.795], [4.302, 3.126, 12.779], [3.192, 1.936, 12.347], [2.702, 7.331, 5.656], [9.688, 4.899, 7.642], [8.979, 2.593, 8.615], [5.714, 4.137, 5.563], [2.233, 3.93, 9.927], [4.065, 4.416, 11.803], [8.348, 5.041, 9.841], [9.943, 1.676, 7.664], [2.145, 6.12, 11.343], [5.21, 1.019, 7.945], [2.293, 0.179, 10.471], [10.749, 0.891, 24.272], [2.074, 9.566, 18.57], [10.657, 0.314, 16.74], [2.0, 3.284, 22.256], [3.752, 4.701, 22.738], [2.0, 2.039, 23.844], [9.005, 7.283, 23.847], [10.949, 5.728, 18.62], [7.252, 4.702, 22.737], [9.029, 3.32, 20.183], [5.443, 1.665, 18.662], [8.928, 8.414, 20.095], [7.216, 0.72, 16.758], [3.732, 0.472, 18.761], [8.48, 7.249, 18.386], [9.011, 8.533, 22.265], [5.456, 6.918, 18.535], [2.001, 5.812, 22.457], [10.752, 9.948, 22.75], [2.003, 8.533, 22.264], [1.969, 3.017, 20.055], [10.645, 7.24, 19.984], [10.756, 8.58, 24.227], [3.751, 8.582, 24.22], [9.001, 2.036, 23.842], [3.749, 3.334, 24.213], [7.199, 9.694, 20.589], [7.209, 5.834, 19.034], [10.75, 3.332, 24.218], [5.5, 0.563, 22.454], [10.811, 9.68, 20.576], [8.993, 9.906, 18.695], [7.203, 7.139, 20.533], [3.79, 7.132, 20.516], [5.482, 8.336, 20.198], [3.79, 5.737, 19.084], [5.503, 5.816, 22.449], [2.103, 4.382, 18.563], [7.249, 3.333, 24.208], [3.776, 4.43, 20.603], [3.749, 9.95, 22.746], [7.138, 0.399, 18.676], [3.756, 6.139, 24.266], [7.198, 4.468, 20.618], [9.003, 0.56, 22.458], [10.826, 4.441, 20.578], [3.248, 8.283, 15.104], [3.716, 1.962, 20.343], [3.751, 0.893, 24.269], [8.945, 4.589, 18.618], [1.999, 0.561, 22.459], [5.498, 3.289, 22.254], [7.25, 9.95, 22.746], [10.472, 2.025, 19.716], [7.253, 6.139, 24.265], [5.521, 9.61, 18.623], [9.007, 3.284, 22.256], [9.004, 5.812, 22.454], [10.937, 0.3, 18.648], [5.501, 3.042, 20.123], [5.499, 2.039, 23.838], [5.504, 7.286, 23.844], [10.752, 6.138, 24.27], [10.752, 4.699, 22.742], [2.052, 1.65, 18.51], [2.003, 7.284, 23.848], [3.984, 0.514, 16.752], [7.254, 8.581, 24.218], [3.758, 9.674, 20.561], [5.502, 8.538, 22.262], [7.248, 0.893, 24.266], [2.002, 8.299, 20.133], [0.554, 2.498, 11.261], [5.441, 2.614, 16.337], [3.197, 6.2, 14.096], [7.425, 7.834, 14.546], [7.691, 0.215, 14.161], [9.542, 8.196, 16.184], [5.494, 4.392, 18.562], [2.21, 6.893, 18.588], [5.332, 8.62, 16.264], [10.498, 3.125, 16.456], [7.514, 2.027, 19.874], [5.732, 5.782, 14.279], [10.703, 5.944, 16.747], [2.102, 10.435, 15.144], [9.842, 9.267, 13.894]]}, "run_times": ["melt and quench of 2 cells with the learned potential PET-MAD, 64 runs (159 atoms): 1,761 to 6,635 s each on 4 vCPUs (AMD EPYC, Intel Xeon).", "r²SCAN relaxation, 123 runs (159 atoms): 126 to 4,817 s each on 16 vCPUs (AMD EPYC, Intel Xeon).", "HSE06 single point, 4 runs (159 atoms): 655 to 1,001 s each on 16 vCPUs (Intel Xeon)."]}